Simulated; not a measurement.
{"formula": "YAgCr2O8", "space_group": "I-4", "property": "Raman spectrum", "method": {"name": "harmonic modes at Γ, from force constants, Born charges and Raman tensors by perturbation theory in r²SCAN, with Placzek's formula for a powder's areas at 532 nm and 300 K, off resonance", "program": "The DFT code, with our own scripts for the modes, their symmetries and their areas", "known_error": "In our tests on 40 insulators, half of 110 measured Raman lines were met within 1.4%, and nine in ten within 7%; the line of largest area was the one that is measured strongest in 8 of 10 crystals (whose spectra we took from memory), and no efficiency was set against a measured one."}, "notes": ["Strongest means of largest area. Widths aren't calculated, and a narrow line may stand taller.", "Only a few kinds of bond are examined in naming a mode's motion, so it may also stretch others.", "Stability away from Γ wasn't calculated.", "The remaining notes are on the crystal's structure and ground state.", "The gap in r²SCAN is typically 20 to 30% too narrow, by our tests."], "caution": "Some of these results are doubtful; see the notes after them.", "structure": {"cell": {"a": 5.024, "c": 11.407}, "sites": [["Ag", "2a", 0, 0, 0], ["Y", "2c", 0, 0.5, 0.25], ["Cr", "2b", 0, 0, 0.5], ["Cr", "2d", 0, 0.5, 0.75], ["O", "8g", 0.12, 0.2427, 0.4178], ["O", "8g", 0.1363, 0.7453, 0.8254]], "relaxed_in": "r²SCAN", "starting_structure": "a calculated one, made by putting other elements into a structure from the Materials Project or the Crystallography Open Database and relaxing it with the learned potential PET-OMat"}, "values": {"lines_allowed_by_symmetry": 24, "strongest_line_cm-1": 880, "strongest_line_percent_of_area": 38, "strongest_line_efficiency_1e-9_per_cm_per_sr": 4500, "total_efficiency_1e-9_per_cm_per_sr": 12000, "lines": [{"frequency_cm-1": 90, "symmetry": "E", "area_percent_of_strongest": 15, "kinetic_energy_and_motion": "Ag 69%"}, {"frequency_cm-1": 108, "symmetry": "B", "area_percent_of_strongest": 28, "kinetic_energy_and_motion": "Ag 67%"}, {"frequency_cm-1": 141, "symmetry": "E", "area_percent_of_strongest": 3, "kinetic_energy_and_motion": "O 61%, Y 35%"}, {"frequency_cm-1": 155, "symmetry": "E", "area_percent_of_strongest": "<1", "kinetic_energy_and_motion": "O 57%, Cr 30%; shifts CrO₄ groups"}, {"frequency_cm-1": 156, "symmetry": "B", "area_percent_of_strongest": "<1", "kinetic_energy_and_motion": "Y 37%, Cr 34%, O 24%"}, {"frequency_cm-1": 191, "symmetry": "B", "area_percent_of_strongest": "<1", "kinetic_energy_and_motion": "Cr 36%, O 34%, Y 28%; shifts CrO₄ groups"}, {"frequency_cm-1": 192, "symmetry": "E", "area_percent_of_strongest": 2, "kinetic_energy_and_motion": "O 61%, Y 20%, Cr 19%; stretches Y–O"}, {"frequency_cm-1": 203, "symmetry": "A", "area_percent_of_strongest": 8, "kinetic_energy_and_motion": "O 100%; turns CrO₄ groups"}, {"frequency_cm-1": 249, "symmetry": "E", "area_percent_of_strongest": 2, "kinetic_energy_and_motion": "O 85%; turns CrO₄ groups"}, {"frequency_cm-1": 285, "symmetry": "A", "area_percent_of_strongest": 4, "kinetic_energy_and_motion": "O 100%; turns CrO₄ groups"}, {"frequency_cm-1": 319, "symmetry": "B", "area_percent_of_strongest": "<1", "kinetic_energy_and_motion": "O 79%, Cr 21%; bends CrO₄ groups"}, {"frequency_cm-1": 354, "symmetry": "A", "area_percent_of_strongest": 20, "kinetic_energy_and_motion": "O 100%; bends CrO₄ groups"}, {"frequency_cm-1": 355, "symmetry": "B", "area_percent_of_strongest": 14, "kinetic_energy_and_motion": "O 98%; bends CrO₄ groups"}, {"frequency_cm-1": 367, "symmetry": "E", "area_percent_of_strongest": "<1", "kinetic_energy_and_motion": "O 80%, Cr 20%; bends CrO₄ groups"}, {"frequency_cm-1": 407, "symmetry": "B", "area_percent_of_strongest": 4, "kinetic_energy_and_motion": "O 93%; bends CrO₄ groups"}, {"frequency_cm-1": 423, "symmetry": "A", "area_percent_of_strongest": 12, "kinetic_energy_and_motion": "O 100%; bends CrO₄ groups"}, {"frequency_cm-1": 432, "symmetry": "E", "area_percent_of_strongest": 6, "kinetic_energy_and_motion": "O 88%; bends CrO₄ groups"}, {"frequency_cm-1": 449, "symmetry": "B", "area_percent_of_strongest": 2, "kinetic_energy_and_motion": "O 98%; bends CrO₄ groups"}, {"frequency_cm-1": 835, "symmetry": "B", "area_percent_of_strongest": "<1", "kinetic_energy_and_motion": "O 68%, Cr 32%; stretches Cr–O antisymmetrically"}, {"frequency_cm-1": 842, "symmetry": "E", "area_percent_of_strongest": 4, "kinetic_energy_and_motion": "O 64%, Cr 36%; stretches Cr–O antisymmetrically"}, {"frequency_cm-1": 858, "symmetry": "E", "area_percent_of_strongest": "<1", "kinetic_energy_and_motion": "O 64%, Cr 36%; stretches Cr–O antisymmetrically"}, {"frequency_cm-1": 861, "symmetry": "A", "area_percent_of_strongest": 33, "kinetic_energy_and_motion": "O 100%; stretches Cr–O symmetrically"}, {"frequency_cm-1": 880, "symmetry": "A", "area_percent_of_strongest": 100, "kinetic_energy_and_motion": "O 100%; stretches Cr–O symmetrically"}, {"frequency_cm-1": 907, "symmetry": "B", "area_percent_of_strongest": 6, "kinetic_energy_and_motion": "O 67%, Cr 33%; stretches Cr–O antisymmetrically"}], "optical_modes_by_where_symmetry_allows_them": {"Raman": "6A", "Raman and infrared": "9B + 9E"}, "mean_electronic_permittivity": 5.7}, "ground_state": {"method": "r²SCAN", "program": "dft", "energy_above_hull_meV_per_atom": 7, "magnetic_order": "none"}, "notes_on_the_results": {"notes": ["In the vibration at 880 cm⁻¹, with the largest move of an atom taken as 0.1 Å, the first-order changes of length include +0.05 to +0.10 Å for Cr–O (1.65 Å long) and −0.08 to −0.03 Å for Y–O (2.39 Å long).", "For the three strongest lines, the sites with at least 15% of the kinetic energy are: O1 (81%) and O2 (19%) in the A line at 880 cm⁻¹; O2 (81%) and O1 (19%) in the A line at 861 cm⁻¹; Ag (67%) in the B line at 108 cm⁻¹. An element's sites are numbered in the structure's order.", "With a least direct gap of only 1.63 eV in r²SCAN, the Raman strengths are rough, and in our test a gap of 1.2 eV gave ZnO the wrong strongest line. They grow fast as a gap narrows, so any error in the gap shows in them, and a laser of 2.33 eV that is near the real gap, or above it, gives other strengths, by resonance.", "Polar modes are given at their transverse frequencies, with only the Raman area that is scattered within about 15 cm⁻¹ of those. Their longitudinal and oblique waves scatter at other frequencies, up to 949 cm⁻¹, and are left out of the lines, the total and the shares."]}, "run_times": {"this_property": ["r²SCAN DFPT Γ-point phonons, permittivity and Born charges with their ground state (12 atoms, 128 k-points, further k-points of its own for the field's response): 97 s on 4 vCPUs (AMD EPYC 9R45).", "r²SCAN DFPT Raman tensors and χ⁽²⁾ with their ground state (12 atoms, 5×5×5 k-mesh, further k-points of its own for the field's response): 95 s on 16 vCPUs (AMD EPYC).", "Together these used 32 vCPU-minutes."]}}